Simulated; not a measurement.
{"material": "amorphous Al₁O₀.₆N₀.₆ on GaAs", "family": "amorphous insulators on silicon, germanium and other cubic channels", "design": {"channel": "GaAs", "host": "Al", "guest": "Al", "share": 0.5, "nitrogen": 0.5}, "what": "one periodic stack of amorphous Al₁O₀.₆N₀.₆ and GaAs(001), with two interfaces", "formula": "Al77Ga48As40N51O51", "method": "A stack is periodic, with two abrupt interfaces on GaAs(001), and has no native oxide, interlayer, hydrogen or fixed charge. Both of the channel's faces end in Ga. The insulator has just enough extra anions to take the electrons of the faces' cut bonds. The insulator was melted and quenched between the faces by the learned potential PET-MAD, with every mass set to 25 u, under restraints that keep the channel whole, its back bonds free of anions, the anions apart and the film unpolarised. Then r²SCAN relaxed it for up to about eight steps at one k-point, with the channel's inner planes held, and lined up the two sides by the potentials at their atoms. The insulator's edges are medians over 6 cells of the glass alone, which PET-MAD quenched and r²SCAN relaxed. They are from PBE0 with 1/ε∞ of exact exchange, in one snapshot of PET-MAD's zero-point and 300 K vibrations. The channel's edges are HSE06's at r²SCAN's lattice, with the valence edge raised as spin–orbit coupling raises r²SCAN's. The code is our DFT code, but for the channel's lattice and spin–orbit shift and the glass's ε∞, which are VASP's.", "check_against_measurements": {"summary": "This method failed its check, against internal photoemission from one group on 12 channels and photoemission from seven groups on silicon. Between channels, a change in the insulator's conduction edge over the channel's valence edge was 0.68 eV off (root mean square), where 0.5 was allowed and predicting no change gives 0.70. A change of insulator was 0.69 eV off for electrons, against 0.64, and 0.87 for holes, against 0.92. Without silica, both were about twice as far off as predicting no change. Against internal photoemission, the conduction edges of insulators other than silica lay 0.5 eV too low on silicon, on average, and 0.5 eV too high on germanium. Barriers for holes were 0.7 eV too high on average, and Al₂O₃'s and HfO₂'s on silicon 0.9 to 2.3 eV too high. Nine of the alloy channels weren't compared, SiGe among them. The channel's gap, which the barrier for electrons subtracts, is unchecked, as are the density, the permittivity and the bonds.", "properties": {}}, "caveats": ["The potential feels no long-range field, and it sets where the ions near the interface end up, and so the interface's dipole. Melting eight pairs again in r²SCAN moved their mean barriers by up to 0.7 eV, and the standard errors leave that out.", "A stack has a gap if r²SCAN gives it over 0.3 eV at its one k-point. The others are averaged in, and the mean is unsound if they are the majority.", "By our own rule, a cell is partly crystallised if its cations' strongest Bragg peak is over half a perfect crystal's. Glassy ones have 0.15 to 0.4 of it, and some lie between.", "The hybrid's gaps of these glasses can miss those of real films by about 2 eV either way. Silica's is 9.9 eV against a measured 8.9 (Afanas'ev and Stesmans, 2000)."], "against_photoemission": "This very pair wasn't compared. In the check's Al₂O₃ on GaAs, the insulator's conduction edge over the channel's valence edge is 0.12 eV below one group's measured value, and the barrier for holes is 1.19 eV above what follows from that group's gap of the insulator. Nitrogen moves the valence edge, and this design may miss by another amount.", "this_stack": {"electron_barrier_ev": 1.463, "hole_barrier_ev": 2.002, "r2scan_gap_at_one_k_point_ev": 1.658}, "mean_of_all_stacks": {"electron_barrier_ev": 1.253, "hole_barrier_ev": 2.214, "percent_with_a_gap": 90.0}, "partly_crystallised": false, "strongest_bragg_peak_of_the_cations": 0.242, "mean_atom_of_the_channel_faces": {"bonds_to_insulator_anions": 1.75, "bonds_to_insulator_cations": 0.25, "bonds_along_the_face": 0.0, "share_with_under_four_bonds": 0.312}, "largest_force_left_ev_angstrom": 0.037, "quench_ps": 13.8, "structure_from_learned_potential": {"lattice_angstrom": [[11.336, 0.0, 0.0], [0.0, 11.336, 0.0], [0.0, 0.0, 32.878]], "sites_fractional": [["Ga", 0.0026, 0.9995, 0.4241], ["Ga", 0.2528, 0.2559, 0.4289], ["Ga", 0.0382, 0.5118, 0.432], ["Ga", 0.2468, 0.7119, 0.4336], ["Ga", 0.5485, 0.0177, 0.4366], ["Ga", 0.7206, 0.2457, 0.4368], ["Ga", 0.5174, 0.546, 0.4372], ["Ga", 0.7478, 0.758, 0.4333], ["As", 0.1298, 0.3745, 0.3841], ["As", 0.389, 0.1235, 0.3942], ["As", 0.1388, 0.8687, 0.3908], ["As", 0.3853, 0.6298, 0.3856], ["As", 0.622, 0.3877, 0.3917], ["As", 0.8804, 0.1436, 0.3893], ["As", 0.6374, 0.8853, 0.3864], ["As", 0.8845, 0.6289, 0.3925], ["Ga", 0.0023, 0.2533, 0.3428], ["Ga", 0.2577, 0.001, 0.347], ["Ga", 0.0015, 0.7517, 0.3461], ["Ga", 0.2558, 0.5036, 0.3438], ["Ga", 0.5033, 0.2562, 0.3468], ["Ga", 0.7602, 0.0122, 0.3447], ["Ga", 0.5073, 0.7578, 0.3443], ["Ga", 0.7558, 0.5027, 0.3475], ["As", 0.125, 0.125, 0.3017], ["As", 0.375, 0.375, 0.3017], ["As", 0.125, 0.625, 0.3017], ["As", 0.375, 0.875, 0.3017], ["As", 0.625, 0.125, 0.3017], ["As", 0.875, 0.375, 0.3017], ["As", 0.625, 0.625, 0.3017], ["As", 0.875, 0.875, 0.3017], ["Ga", 0.0, 0.0, 0.2586], ["Ga", 0.25, 0.25, 0.2586], ["Ga", 0.0, 0.5, 0.2586], ["Ga", 0.25, 0.75, 0.2586], ["Ga", 0.5, 0.0, 0.2586], ["Ga", 0.75, 0.25, 0.2586], ["Ga", 0.5, 0.5, 0.2586], ["Ga", 0.75, 0.75, 0.2586], ["As", 0.125, 0.375, 0.2155], ["As", 0.375, 0.125, 0.2155], ["As", 0.125, 0.875, 0.2155], ["As", 0.375, 0.625, 0.2155], ["As", 0.625, 0.375, 0.2155], ["As", 0.875, 0.125, 0.2155], ["As", 0.625, 0.875, 0.2155], ["As", 0.875, 0.625, 0.2155], ["Ga", 0.0, 0.25, 0.1724], ["Ga", 0.25, 0.0, 0.1724], ["Ga", 0.0, 0.75, 0.1724], ["Ga", 0.25, 0.5, 0.1724], ["Ga", 0.5, 0.25, 0.1724], ["Ga", 0.75, 0.0, 0.1724], ["Ga", 0.5, 0.75, 0.1724], ["Ga", 0.75, 0.5, 0.1724], ["As", 0.125, 0.125, 0.1293], ["As", 0.375, 0.375, 0.1293], ["As", 0.125, 0.625, 0.1293], ["As", 0.375, 0.875, 0.1293], ["As", 0.625, 0.125, 0.1293], ["As", 0.875, 0.375, 0.1293], ["As", 0.625, 0.625, 0.1293], ["As", 0.875, 0.875, 0.1293], ["Ga", 0.9983, 0.0006, 0.0883], ["Ga", 0.2409, 0.2622, 0.0841], ["Ga", 0.9955, 0.5045, 0.0834], ["Ga", 0.2581, 0.7461, 0.0861], ["Ga", 0.4858, 0.009, 0.0873], ["Ga", 0.7461, 0.2562, 0.0884], ["Ga", 0.4991, 0.4966, 0.0835], ["Ga", 0.7509, 0.7492, 0.087], ["As", 0.1122, 0.3831, 0.0358], ["As", 0.3714, 0.1418, 0.0425], ["As", 0.1275, 0.8757, 0.0479], ["As", 0.3748, 0.6238, 0.0371], ["As", 0.6219, 0.3581, 0.0408], ["As", 0.8723, 0.1317, 0.0464], ["As", 0.6044, 0.8665, 0.0505], ["As", 0.8797, 0.6392, 0.0379], ["Ga", 0.9746, 0.2493, 0.9944], ["Ga", 0.2133, 0.0365, 0.0089], ["Ga", 0.0576, 0.7414, 0.9958], ["Ga", 0.2241, 0.5273, 0.9904], ["Ga", 0.5084, 0.2082, 0.9859], ["Ga", 0.7513, 0.9814, 0.0191], ["Ga", 0.5218, 0.7392, 0.9944], ["Ga", 0.7126, 0.5295, 0.0107], ["Al", 0.0637, 0.7382, 0.7584], ["O", 0.7937, 0.5219, 0.8857], ["N", 0.0515, 0.5669, 0.7635], ["O", 0.145, 0.7586, 0.6132], ["Al", 0.0931, 0.7844, 0.8456], ["N", 0.9876, 0.6193, 0.655], ["Al", 0.8636, 0.2099, 0.8121], ["Al", 0.5827, 0.1578, 0.7888], ["O", 0.3422, 0.6828, 0.6638], ["N", 0.0857, 0.0543, 0.8942], ["O", 0.9771, 0.1626, 0.7811], ["O", 0.2001, 0.5135, 0.6164], ["Al", 0.3177, 0.9687, 0.6096], ["N", 0.377, 0.236, 0.6743], ["Al", 0.9489, 0.001, 0.8656], ["O", 0.9792, 0.5954, 0.5627], ["O", 0.589, 0.0187, 0.7615], ["O", 0.5386, 0.1373, 0.5386], ["Al", 0.4043, 0.0715, 0.6844], ["O", 0.0859, 0.2158, 0.5358], ["Al", 0.084, 0.4879, 0.6497], ["Al", 0.2406, 0.3111, 0.6908], ["Al", 0.4942, 0.2362, 0.5803], ["Al", 0.2868, 0.2005, 0.6167], ["N", 0.4575, 0.2698, 0.782], ["O", 0.1057, 0.1357, 0.9814], ["N", 0.6027, 0.6884, 0.4561], ["Al", 0.3005, 0.8019, 0.6968], ["Al", 0.9657, 0.854, 0.51], ["Al", 0.8444, 0.8162, 0.8043], ["Al", 0.1408, 0.0186, 0.6675], ["O", 0.8073, 0.5087, 0.7926], ["N", 0.6121, 0.4529, 0.8271], ["Al", 0.9098, 0.628, 0.8816], ["Al", 0.6397, 0.415, 0.6122], ["N", 0.3331, 0.2964, 0.5726], ["Al", 0.6271, 0.5004, 0.7062], ["Al", 0.8947, 0.0447, 0.6648], ["O", 0.2232, 0.2393, 0.9119], ["Al", 0.1499, 0.5656, 0.8142], ["O", 0.1741, 0.284, 0.6424], ["Al", 0.7324, 0.8242, 0.8712], ["O", 0.4116, 0.0956, 0.6044], ["O", 0.1921, 0.2499, 0.7388], ["N", 0.2935, 0.1569, 0.825], ["Al", 0.9316, 0.1952, 0.5532], ["N", 0.9438, 0.2622, 0.9378], ["Al", 0.1916, 0.666, 0.9082], ["Al", 0.5883, 0.371, 0.772], ["N", 0.1026, 0.7591, 0.5229], ["O", 0.4414, 0.6677, 0.8171], ["O", 0.8312, 0.6935, 0.9273], ["N", 0.2833, 0.4611, 0.8131], ["N", 0.0093, 0.921, 0.6552], ["Al", 0.4928, 0.7833, 0.4842], ["N", 0.9737, 0.4747, 0.4833], ["N", 0.4519, 0.4785, 0.4847], ["N", 0.5545, 0.7613, 0.6252], ["N", 0.751, 0.907, 0.9712], ["Al", 0.3475, 0.3319, 0.923], ["Al", 0.0412, 0.9868, 0.601], ["Al", 0.0809, 0.1827, 0.9302], ["O", 0.7099, 0.729, 0.7791], ["Al", 0.6972, 0.0416, 0.8554], ["Al", 0.2549, 0.8171, 0.5249], ["O", 0.9111, 0.3424, 0.731], ["Al", 0.6882, 0.6104, 0.9163], ["Al", 0.0668, 0.3666, 0.5168], ["N", 0.94, 0.123, 0.6053], ["N", 0.8028, 0.0909, 0.5346], ["O", 0.4, 0.9143, 0.8096], ["N", 0.9494, 0.8876, 0.5675], ["O", 0.0122, 0.8654, 0.9596], ["O", 0.3933, 0.822, 0.7402], ["O", 0.8353, 0.7189, 0.8461], ["O", 0.3173, 0.4763, 0.9451], ["O", 0.986, 0.8896, 0.8277], ["O", 0.351, 0.0222, 0.8901], ["O", 0.5624, 0.7459, 0.5318], ["N", 0.6009, 0.2537, 0.6266], ["O", 0.3356, 0.7691, 0.4818], ["Al", 0.6304, 0.8808, 0.6496], ["Al", 0.6739, 0.17, 0.5127], ["O", 0.3141, 0.6169, 0.7507], ["N", 0.484, 0.3333, 0.9533], ["Al", 0.2614, 0.655, 0.6184], ["O", 0.9829, 0.3833, 0.6298], ["O", 0.3636, 0.0663, 0.739], ["N", 0.9103, 0.3545, 0.5475], ["O", 0.1772, 0.4574, 0.694], ["N", 0.5536, 0.0147, 0.6764], ["Al", 0.4057, 0.5393, 0.7839], ["Al", 0.3368, 0.7608, 0.7888], ["O", 0.5586, 0.0962, 0.8377], ["Al", 0.294, 0.4627, 0.5748], ["N", 0.7213, 0.2383, 0.7835], ["O", 0.7101, 0.8509, 0.7015], ["Al", 0.4316, 0.016, 0.53], ["Al", 0.0288, 0.2196, 0.7362], ["O", 0.4215, 0.3269, 0.8747], ["Al", 0.8021, 0.9934, 0.4862], ["N", 0.1885, 0.4799, 0.5326], ["Al", 0.4472, 0.952, 0.7602], ["O", 0.7166, 0.5387, 0.5159], ["Al", 0.7749, 0.7351, 0.7305], ["N", 0.7999, 0.8104, 0.4913], ["O", 0.5386, 0.5239, 0.9017], ["Al", 0.6622, 0.1162, 0.6482], ["Al", 0.4823, 0.4925, 0.9529], ["Al", 0.8447, 0.2583, 0.8928], ["N", 0.8386, 0.119, 0.8595], ["O", 0.913, 0.7904, 0.7552], ["O", 0.4969, 0.9407, 0.4857], ["Al", 0.3969, 0.9728, 0.9407], ["N", 0.0697, 0.6222, 0.8657], ["O", 0.2516, 0.9567, 0.9594], ["Al", 0.8256, 0.0003, 0.5808], ["Al", 0.5215, 0.3184, 0.6722], ["Al", 0.0284, 0.7392, 0.5757], ["N", 0.3878, 0.6104, 0.5869], ["N", 0.7805, 0.5804, 0.7102], ["O", 0.1583, 0.8196, 0.893], ["Al", 0.6607, 0.5842, 0.7923], ["Al", 0.5683, 0.3835, 0.8764], ["N", 0.7414, 0.9841, 0.6264], ["N", 0.7724, 0.501, 0.6147], ["N", 0.1764, 0.582, 0.4583], ["Al", 0.0848, 0.592, 0.5113], ["O", 0.6445, 0.9461, 0.8936], ["Al", 0.6698, 0.0011, 0.7158], ["Al", 0.691, 0.69, 0.5068], ["O", 0.6981, 0.3097, 0.8878], ["N", 0.1783, 0.7443, 0.8012], ["Al", 0.2855, 0.4664, 0.4855], ["N", 0.1813, 0.0606, 0.6107], ["Al", 0.4117, 0.0398, 0.8412], ["N", 0.1483, 0.744, 0.7093], ["O", 0.3401, 0.6685, 0.8949], ["N", 0.5164, 0.0652, 0.9605], ["N", 0.9612, 0.9803, 0.4759], ["N", 0.7737, 0.1159, 0.6966], ["Al", 0.9036, 0.4967, 0.7499], ["Al", 0.4752, 0.7518, 0.5764], ["Al", 0.0542, 0.7649, 0.6632], ["O", 0.8679, 0.8978, 0.8947], ["Al", 0.246, 0.2157, 0.5272], ["O", 0.4899, 0.8419, 0.9503], ["Al", 0.4726, 0.6528, 0.871], ["O", 0.5709, 0.3806, 0.5629], ["Al", 0.8284, 0.4251, 0.5056], ["Al", 0.2267, 0.1188, 0.8744], ["N", 0.1416, 0.6432, 0.9621], ["Al", 0.5874, 0.4322, 0.5122], ["N", 0.6338, 0.3372, 0.7144], ["Al", 0.1817, 0.5811, 0.7266], ["N", 0.3647, 0.8779, 0.5625], ["Al", 0.7715, 0.4315, 0.8408], ["O", 0.6191, 0.7154, 0.8817], ["Al", 0.0272, 0.2315, 0.6376], ["Al", 0.3134, 0.1866, 0.768], ["O", 0.7405, 0.9166, 0.8254], ["Al", 0.8371, 0.5706, 0.6578], ["N", 0.2958, 0.9485, 0.669], ["N", 0.6814, 0.0904, 0.4613], ["Al", 0.9075, 0.4654, 0.5877], ["N", 0.6088, 0.5986, 0.9709], ["O", 0.2989, 0.0762, 0.5167], ["N", 0.704, 0.32, 0.4905], ["O", 0.8933, 0.3352, 0.8451], ["Al", 0.8665, 0.8414, 0.9433], ["Al", 0.7677, 0.255, 0.7281], ["N", 0.031, 0.1407, 0.6861], ["Al", 0.3552, 0.3221, 0.8263], ["Al", 0.1253, 0.9278, 0.9282], ["Al", 0.4776, 0.6239, 0.6393], ["Al", 0.6168, 0.9485, 0.946], ["N", 0.5417, 0.4842, 0.6564], ["N", 0.5504, 0.5286, 0.755], ["N", 0.2286, 0.3098, 0.4801]]}, "structure_after_r2scan": {"lattice_angstrom": [[11.336, 0.0, 0.0], [0.0, 11.336, 0.0], [0.0, 0.0, 32.878]], "sites_fractional": [["Ga", 0.0013, 0.9953, 0.4229], ["Ga", 0.2476, 0.2494, 0.4275], ["Ga", 0.0349, 0.5066, 0.4307], ["Ga", 0.244, 0.7055, 0.4325], ["Ga", 0.5426, 0.0129, 0.4378], ["Ga", 0.7198, 0.2386, 0.4352], ["Ga", 0.5147, 0.5405, 0.4363], ["Ga", 0.7435, 0.7538, 0.4323], ["As", 0.1285, 0.3719, 0.3829], ["As", 0.3885, 0.1209, 0.3942], ["As", 0.1385, 0.8652, 0.3905], ["As", 0.384, 0.6264, 0.3848], ["As", 0.6226, 0.3846, 0.3912], ["As", 0.879, 0.1409, 0.3888], ["As", 0.6335, 0.8834, 0.3865], ["As", 0.8826, 0.6268, 0.3921], ["Ga", 0.0008, 0.2512, 0.3423], ["Ga", 0.2568, 1.0, 0.347], ["Ga", 0.0002, 0.7507, 0.346], ["Ga", 0.2548, 0.5024, 0.3435], ["Ga", 0.5025, 0.2554, 0.3467], ["Ga", 0.7575, 0.0094, 0.3447], ["Ga", 0.5061, 0.7563, 0.3442], ["Ga", 0.7549, 0.5015, 0.3471], ["As", 0.125, 0.125, 0.3017], ["As", 0.375, 0.375, 0.3017], ["As", 0.125, 0.625, 0.3017], ["As", 0.375, 0.875, 0.3017], ["As", 0.625, 0.125, 0.3017], ["As", 0.875, 0.375, 0.3017], ["As", 0.625, 0.625, 0.3017], ["As", 0.875, 0.875, 0.3017], ["Ga", 0.0, 0.0, 0.2586], ["Ga", 0.25, 0.25, 0.2586], ["Ga", 0.0, 0.5, 0.2586], ["Ga", 0.25, 0.75, 0.2586], ["Ga", 0.5, 0.0, 0.2586], ["Ga", 0.75, 0.25, 0.2586], ["Ga", 0.5, 0.5, 0.2586], ["Ga", 0.75, 0.75, 0.2586], ["As", 0.125, 0.375, 0.2155], ["As", 0.375, 0.125, 0.2155], ["As", 0.125, 0.875, 0.2155], ["As", 0.375, 0.625, 0.2155], ["As", 0.625, 0.375, 0.2155], ["As", 0.875, 0.125, 0.2155], ["As", 0.625, 0.875, 0.2155], ["As", 0.875, 0.625, 0.2155], ["Ga", 0.0, 0.25, 0.1724], ["Ga", 0.25, 0.0, 0.1724], ["Ga", 0.0, 0.75, 0.1724], ["Ga", 0.25, 0.5, 0.1724], ["Ga", 0.5, 0.25, 0.1724], ["Ga", 0.75, 0.0, 0.1724], ["Ga", 0.5, 0.75, 0.1724], ["Ga", 0.75, 0.5, 0.1724], ["As", 0.125, 0.125, 0.1293], ["As", 0.375, 0.375, 0.1293], ["As", 0.125, 0.625, 0.1293], ["As", 0.375, 0.875, 0.1293], ["As", 0.625, 0.125, 0.1293], ["As", 0.875, 0.375, 0.1293], ["As", 0.625, 0.625, 0.1293], ["As", 0.875, 0.875, 0.1293], ["Ga", 0.9985, 0.9991, 0.0878], ["Ga", 0.2414, 0.26, 0.0836], ["Ga", 0.9957, 0.5021, 0.083], ["Ga", 0.2572, 0.7459, 0.0861], ["Ga", 0.4872, 0.0069, 0.087], ["Ga", 0.746, 0.2553, 0.0879], ["Ga", 0.4989, 0.4961, 0.0837], ["Ga", 0.751, 0.7482, 0.0868], ["As", 0.1087, 0.3753, 0.0353], ["As", 0.3687, 0.1346, 0.0416], ["As", 0.1228, 0.8684, 0.0471], ["As", 0.3702, 0.618, 0.0374], ["As", 0.6155, 0.3532, 0.0409], ["As", 0.8676, 0.1245, 0.0457], ["As", 0.5988, 0.8576, 0.0498], ["As", 0.8768, 0.6349, 0.0372], ["Ga", 0.971, 0.2371, 0.9933], ["Ga", 0.2101, 0.0265, 0.0079], ["Ga", 0.0527, 0.7293, 0.9953], ["Ga", 0.221, 0.5164, 0.9903], ["Ga", 0.5007, 0.1929, 0.9833], ["Ga", 0.7468, 0.9718, 0.0184], ["Ga", 0.5169, 0.7262, 0.9935], ["Ga", 0.7074, 0.5228, 0.011], ["Al", 0.0577, 0.7194, 0.7572], ["O", 0.7879, 0.5053, 0.8852], ["N", 0.046, 0.5486, 0.7622], ["O", 0.1384, 0.7421, 0.6118], ["Al", 0.0874, 0.7674, 0.8447], ["N", 0.9835, 0.6012, 0.6547], ["Al", 0.8564, 0.1924, 0.8107], ["Al", 0.577, 0.1384, 0.7873], ["O", 0.337, 0.6666, 0.6622], ["N", 0.0806, 0.0387, 0.8932], ["O", 0.9697, 0.1454, 0.7795], ["O", 0.1955, 0.4982, 0.6151], ["Al", 0.3118, 0.951, 0.6082], ["N", 0.3714, 0.2143, 0.6713], ["Al", 0.9442, 0.9835, 0.8641], ["O", 0.9744, 0.5855, 0.5612], ["O", 0.5841, 1.0, 0.7593], ["O", 0.5363, 0.1321, 0.536], ["Al", 0.399, 0.0519, 0.6841], ["O", 0.0818, 0.206, 0.5346], ["Al", 0.0808, 0.4706, 0.6486], ["Al", 0.235, 0.2904, 0.6889], ["Al", 0.4909, 0.2281, 0.5776], ["Al", 0.2827, 0.1834, 0.6139], ["N", 0.4517, 0.2499, 0.781], ["O", 0.1024, 0.1261, 0.9812], ["N", 0.5991, 0.6832, 0.455], ["Al", 0.2948, 0.7843, 0.6954], ["Al", 0.9609, 0.8444, 0.5083], ["Al", 0.8377, 0.7972, 0.8029], ["Al", 0.1353, 0.0022, 0.666], ["O", 0.8007, 0.4887, 0.7917], ["N", 0.6052, 0.4349, 0.8263], ["Al", 0.904, 0.6112, 0.8807], ["Al", 0.6356, 0.4018, 0.611], ["N", 0.3288, 0.2836, 0.5708], ["Al", 0.6201, 0.4818, 0.7051], ["Al", 0.8891, 0.0286, 0.6628], ["O", 0.2207, 0.2213, 0.9115], ["Al", 0.1444, 0.5476, 0.8132], ["O", 0.17, 0.2664, 0.6403], ["Al", 0.7282, 0.8056, 0.8706], ["O", 0.4061, 0.0761, 0.5967], ["O", 0.1879, 0.2297, 0.7374], ["N", 0.2881, 0.1379, 0.8241], ["Al", 0.9279, 0.1855, 0.5519], ["N", 0.9383, 0.2446, 0.9365], ["Al", 0.1854, 0.65, 0.9073], ["Al", 0.5826, 0.3519, 0.7712], ["N", 0.0986, 0.7497, 0.5209], ["O", 0.4337, 0.6494, 0.8162], ["O", 0.8231, 0.6805, 0.926], ["N", 0.2769, 0.4419, 0.8114], ["N", 0.0038, 0.9052, 0.6534], ["Al", 0.4894, 0.7793, 0.4832], ["N", 0.9707, 0.4662, 0.4816], ["N", 0.4479, 0.4686, 0.483], ["N", 0.5494, 0.7447, 0.6233], ["N", 0.7483, 0.8984, 0.9701], ["Al", 0.344, 0.316, 0.9221], ["Al", 0.0364, 0.9736, 0.5994], ["Al", 0.0765, 0.1669, 0.9294], ["O", 0.7035, 0.7095, 0.7777], ["Al", 0.6915, 0.0222, 0.8542], ["Al", 0.2498, 0.8104, 0.5226], ["O", 0.9051, 0.3248, 0.7294], ["Al", 0.6818, 0.5945, 0.9154], ["Al", 0.0637, 0.3566, 0.5146], ["N", 0.9351, 0.1094, 0.6037], ["N", 0.8006, 0.0825, 0.5328], ["O", 0.394, 0.8952, 0.8085], ["N", 0.9453, 0.8767, 0.5656], ["O", 0.0073, 0.8522, 0.9588], ["O", 0.3873, 0.8034, 0.7388], ["O", 0.8302, 0.7006, 0.8449], ["O", 0.3153, 0.4578, 0.9467], ["O", 0.981, 0.8724, 0.8262], ["O", 0.3461, 0.0036, 0.8891], ["O", 0.5573, 0.7362, 0.5306], ["N", 0.5955, 0.2384, 0.6243], ["O", 0.3323, 0.7644, 0.4798], ["Al", 0.6262, 0.8639, 0.6471], ["Al", 0.6722, 0.1632, 0.5111], ["O", 0.3081, 0.5992, 0.7499], ["N", 0.4865, 0.3178, 0.9501], ["Al", 0.2561, 0.6398, 0.6167], ["O", 0.9788, 0.368, 0.628], ["O", 0.3595, 0.0464, 0.7384], ["N", 0.9071, 0.3448, 0.5454], ["O", 0.1732, 0.4378, 0.6929], ["N", 0.5483, 0.997, 0.674], ["Al", 0.3997, 0.5206, 0.783], ["Al", 0.3293, 0.7405, 0.7871], ["O", 0.5528, 0.0762, 0.8361], ["Al", 0.2888, 0.4494, 0.5732], ["N", 0.7145, 0.22, 0.7818], ["O", 0.7059, 0.833, 0.6995], ["Al", 0.426, 0.0103, 0.5332], ["Al", 0.0226, 0.2025, 0.7347], ["O", 0.4148, 0.3109, 0.8734], ["Al", 0.7984, 0.9854, 0.4845], ["N", 0.1845, 0.4707, 0.5311], ["Al", 0.4434, 0.9313, 0.7594], ["O", 0.7126, 0.5311, 0.5141], ["Al", 0.768, 0.7166, 0.7291], ["N", 0.7954, 0.804, 0.4901], ["O", 0.5339, 0.5077, 0.9011], ["Al", 0.6558, 0.0995, 0.646], ["Al", 0.4795, 0.4773, 0.9525], ["Al", 0.8395, 0.2397, 0.8915], ["N", 0.8325, 0.1008, 0.8581], ["O", 0.9066, 0.7711, 0.7539], ["O", 0.4938, 0.9359, 0.4869], ["Al", 0.3913, 0.955, 0.9396], ["N", 0.0641, 0.606, 0.8651], ["O", 0.2462, 0.9429, 0.9588], ["Al", 0.8219, 0.9899, 0.5789], ["Al", 0.5161, 0.3003, 0.6702], ["Al", 0.0242, 0.7288, 0.5734], ["N", 0.3832, 0.5949, 0.5854], ["N", 0.7745, 0.5612, 0.7094], ["O", 0.1534, 0.8037, 0.892], ["Al", 0.6546, 0.5648, 0.7912], ["Al", 0.5619, 0.366, 0.8762], ["N", 0.7361, 0.969, 0.6239], ["N", 0.7691, 0.4867, 0.6135], ["N", 0.1738, 0.5748, 0.4568], ["Al", 0.0813, 0.5827, 0.5096], ["O", 0.6402, 0.9281, 0.8928], ["Al", 0.6647, 0.9833, 0.7135], ["Al", 0.6865, 0.6826, 0.5055], ["O", 0.6936, 0.2932, 0.8864], ["N", 0.1712, 0.7251, 0.8002], ["Al", 0.2812, 0.4579, 0.4839], ["N", 0.1773, 0.0448, 0.6097], ["Al", 0.406, 0.0203, 0.8401], ["N", 0.143, 0.7267, 0.7082], ["O", 0.3341, 0.6482, 0.8942], ["N", 0.5092, 0.0478, 0.9601], ["N", 0.9574, 0.9707, 0.474], ["N", 0.7677, 0.0992, 0.6944], ["Al", 0.8975, 0.4783, 0.7491], ["Al", 0.4689, 0.7362, 0.5748], ["Al", 0.0487, 0.7482, 0.6621], ["O", 0.864, 0.8806, 0.8934], ["Al", 0.2411, 0.2036, 0.5252], ["O", 0.4851, 0.8255, 0.949], ["Al", 0.4667, 0.6347, 0.87], ["O", 0.5667, 0.3719, 0.5615], ["Al", 0.8254, 0.4179, 0.5039], ["Al", 0.2226, 0.1014, 0.8737], ["N", 0.1386, 0.6315, 0.9618], ["Al", 0.584, 0.4237, 0.5107], ["N", 0.6264, 0.3186, 0.7129], ["Al", 0.1764, 0.562, 0.7255], ["N", 0.3581, 0.862, 0.5614], ["Al", 0.7643, 0.4132, 0.8406], ["O", 0.6128, 0.6987, 0.8804], ["Al", 0.0219, 0.2166, 0.6364], ["Al", 0.3083, 0.1669, 0.7672], ["O", 0.7348, 0.8975, 0.8244], ["Al", 0.8335, 0.5516, 0.6575], ["N", 0.2905, 0.9314, 0.6675], ["N", 0.6799, 0.084, 0.4597], ["Al", 0.9046, 0.4545, 0.5861], ["N", 0.6032, 0.5857, 0.9702], ["O", 0.2937, 0.0638, 0.5151], ["N", 0.701, 0.3133, 0.4888], ["O", 0.8867, 0.317, 0.8438], ["Al", 0.8616, 0.8281, 0.9424], ["Al", 0.7611, 0.2372, 0.7265], ["N", 0.0261, 0.1246, 0.6845], ["Al", 0.3488, 0.3036, 0.8251], ["Al", 0.121, 0.9118, 0.9273], ["Al", 0.4724, 0.6077, 0.6375], ["Al", 0.6119, 0.9336, 0.9451], ["N", 0.5359, 0.467, 0.6549], ["N", 0.5439, 0.5091, 0.754], ["N", 0.2203, 0.3009, 0.4788]]}, "definitions": "The barrier for holes is the channel's valence edge less the insulator's, and that for electrons is the insulator's conduction edge less the channel's. By our own rule, the glass's valence edge passes over one filled level for every 20 anions, which in oxides usually puts it 0.2 to 0.7 eV under the highest, and with nitrogen can put it further. Its conduction edge passes over up to as many empty levels that are spread over fewer than ten atoms.", "run_times": ["r²SCAN and HSE06 on the channel's crystal in our DFT code (8 atoms): 46 s on 16 vCPUs (Intel Xeon).", "melt, quench and vibrations of the glass with PET-MAD, 6 runs (132 atoms): 2,852 to 2,933 s each on 4 vCPUs (AMD EPYC).", "r²SCAN relaxation of the glass in our DFT code, 6 runs (132 atoms): 133 to 817 s each on 16 vCPUs (AMD EPYC, Intel Xeon).", "levels of the glass in our DFT code, once with HSE06 and twice with dielectric-dependent PBE0, 6 runs (132 atoms): 118 to 254 s each on 16 vCPUs (AMD EPYC, Intel Xeon).", "melt and quench of the insulator on the channel with PET-MAD, 10 runs (267 atoms): 627 to 1,463 s each on 16 vCPUs (AMD EPYC, Intel Xeon).", "r²SCAN relaxation of the stack in our DFT code, 10 runs (267 atoms): 182 to 587 s each on 16 vCPUs (AMD EPYC, Intel Xeon)."]}